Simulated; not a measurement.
{"formula": "K2PmTbSe4", "space_group": "P2/m", "property": "refractive index and optical absorption", "method": {"name": "r²SCAN+rVV10 by independent particles, moved to HSE06's gap, without excitons, local fields, phonons or spin–orbit coupling", "program": "our DFT code", "known_error": "We have no test with 4f electrons held in the core, and in our tests on 54 other crystals with direct gaps over 1.2 eV, it missed the refractive index measured below the gap by 3% on average."}, "notes": ["The 4f electrons of Pm and Tb are held in the core, so every transition from or to them is missing, and the real crystal can absorb light below these onsets.", "The onsets share the error of HSE06's gap. In our tests on six semiconductors with 4f electrons in the core, HSE06's gap was narrower than the measured one, mostly an edge of absorption, by 0.35 eV on average and by up to 0.6.", "The remaining notes are on the crystal's structure and ground state.", "Pm and Tb are calculated as trivalent, with their 4f electrons held in the core, so those moments and levels are left out. Their PAW files are pslibrary's, regenerated with an added f projector that was set by agreement with VASP.", "The gap in r²SCAN+rVV10 is usually too narrow, but the 4f levels that are left out, above all Pr's and Tb's, can really lie inside a wide gap, and make the real one narrower still."], "structure": {"cell": {"a": 7.334, "b": 4.233, "c": 7.948, "beta": 107.91}, "sites": [["K", "1a", 0, 0, 0], ["K", "1e", 0.5, 0.5, 0], ["Pm", "1f", 0, 0.5, 0.5], ["Tb", "1g", 0.5, 0, 0.5], ["Se", "2m", 0.2424, 0, 0.712], ["Se", "2n", 0.2683, 0.5, 0.2905]], "relaxed_in": "r²SCAN+rVV10", "starting_structure": "a calculated one from the Alexandria database"}, "values": {"refractive_index_at_long_wavelengths": 2.3, "electronic_permittivity": 5.27, "refractive_index_at_589_nm": 2.45, "refractive_index_at_589_nm_by_polarisation": {"perpendicular to the ab plane": 2.32, "along b": 2.51, "along a": 2.51}, "birefringence_at_long_wavelengths": 0.135, "birefringence_at_589_nm": 0.189, "abbe_number": null, "onset_of_direct_absorption_at_1_per_μm_eV": 3.3, "onset_above_band_gap_eV": 0.66, "onset_of_direct_absorption_at_10_per_μm_eV": 3.44, "direct_absorption_at_589_nm_per_μm": 0, "efficiency_of_an_ideal_solar_cell_0.5_μm_thick_by_direct_absorption_percent": 2.2}, "ground_state": {"method": "r²SCAN+rVV10", "program": "our DFT code", "energy_above_hull_meV_per_atom": 2, "magnetic_order_without_4f_moments": "none"}, "notes_on_the_results": {"notes": ["Every transition is moved up by 0.47 eV, which makes the least direct gap 2.65 eV, as in HSE06. That is also its band gap, to within 0.02 eV.", "The transition across r²SCAN+rVV10's least direct gap, at Γ, is weak: its Kane energy 2|p|²/m is 0.02 eV, as a mean over polarisations. That is summed over the 2 transitions within about 0.03 eV of the lowest. The first transition at that point whose mean Kane energy is 1 eV or more lies 0.70 eV higher.", "Direct absorption that is under 1 per μm, but can still matter in a thick piece, begins at the least direct gap of 2.65 eV.", "Some polarisation reaches 1 per μm at 3.28 eV, and at 3.40 eV all of them do, a spread of 0.12 eV. The first polarisation lies along b and the last perpendicular to the ab plane, 90° apart.", "Up to 10 eV, the mean ε₂, smoothed by 0.1 eV, has peaks of 8.8 at 3.9 eV, 8.2 at 6.8 eV and 8.3 at 7.5 eV.", "The mean index rises by 0.1442 from 656 to 486 nm, for an Abbe number of 10.1, which doesn't count, since the crystal absorbs at or near those wavelengths.", "Sunlight (AM1.5G) offers 4.6 mA/cm² above the band gap of 2.64 eV, of which a film 500 nm thick on a mirror, with no reflection at its front, absorbs 1.0. With only the radiative loss of a perfect absorber with that gap, a film's efficiency would be 2.2%."]}, "run_times": {"this_property": ["Our DFT code, HSE06 single point with band energies (8 atoms, 48 k-points, bands at 4 k-points): 2.2 min on 16 vCPUs (Intel Xeon).", "Our DFT code, r²SCAN+rVV10 single point with independent-particle optics (8 atoms, 72 k-points, 36-point k-mesh for the optics, 104 bands, k·p interpolation between the k-points): 98 s on 4 vCPUs (Intel Xeon).", "Our DFT code, r²SCAN+rVV10 single point with independent-particle optics (8 atoms, 72 k-points, 1 k-point for the optics, 26 empty bands): 41 s on 4 vCPUs (Intel Xeon).", "Together these used 45 vCPU-minutes."]}}